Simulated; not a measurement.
{"series": "PH*, on the clean faces of conductors", "what_changes": "the face", "about": "These values are gathered from the members' own records, and the series may have further members that aren't given here. A pair of members is compared in the methods that have both. The methods disagree on it if two put it in opposite orders, each by more than any stated margin, and it's otherwise too close to tell if one is within that margin. Signs are counted likewise. A percentage is null where the mean size is within the margin. Agreement between methods doesn't show that they're right.", "quantities": [{"quantity": "the energy of PH3(g) → PH* + H2(g), in eV", "methods_and_checks": ["Plane-wave PAW DFT. rev-vdW-DF2 made the structures and vibrations, from starts that learned potentials proposed, and r²SCAN+rVV10, optB88-vdW and RPBE are single points on those structures. optB88-vdW is close kin to rev-vdW-DF2, so their agreement shows little, and RPBE has no dispersion, so it binds large fragments too weakly. A star marks what is adsorbed. Each fragment is alone in its cell on a clean face, where a film that grows is crowded and rough. Energies are electronic, with no zero-point energy unless they say so. Against 9 binding energies of H, O and small molecules on Ru, Rh and Ir, derived from measurements, the mean absolute error was 0.33 eV (29% of the mean size) in rev-vdW-DF2, 0.49 (43%) in r²SCAN+rVV10, 0.33 (29%) in optB88-vdW and 0.29 (25%) in RPBE. In rev-vdW-DF2, all of them were too strong. RPBE's error is mostly that of NH₃ and two alkanes, which it binds too weakly or not at all. In rev-vdW-DF2, 7 differences between them of over 0.2 eV (0.61 on average) were 25% off, and 100% had the right sign. So rev-vdW-DF2 missed our pass mark (0.2 eV and 25%, with differences under 50% off and 85% right in sign). Trends between faces are barely tested. No measured case had a halogen, a precursor or a large ligand, or was on Mo or a compound."], "members": [{"member": "Co(0001)", "rev-vdW-DF2": -1.51, "r²SCAN+rVV10": -1.35, "optB88-vdW": -1.42, "RPBE": -0.9}, {"member": "CoAl(110)", "rev-vdW-DF2": -1.61, "r²SCAN+rVV10": -1.87, "optB88-vdW": -1.5, "RPBE": -1.14}, {"member": "CoSi(100)", "note": "In DFT 1 of its 5 starts didn't stay whole, and the lowest of those became H* + P*, so this minimum may be a high and short-lived one, whose energy is no guide to how strongly the face binds it.", "rev-vdW-DF2": -1.14, "r²SCAN+rVV10": -1.26, "optB88-vdW": -1.02, "RPBE": -0.63}, {"member": "CoSi₂(110)", "rev-vdW-DF2": -0.93, "r²SCAN+rVV10": -1.07, "optB88-vdW": -0.86, "RPBE": -0.51}, {"member": "CoSi₂(111)", "rev-vdW-DF2": -0.89, "r²SCAN+rVV10": -1.02, "optB88-vdW": -0.83, "RPBE": -0.52}, {"member": "CsCl-type RuSi(110)", "rev-vdW-DF2": -0.9, "r²SCAN+rVV10": -0.95, "optB88-vdW": -0.79, "RPBE": -0.37}, {"member": "Cu(111)", "rev-vdW-DF2": -0.6, "r²SCAN+rVV10": -0.88, "optB88-vdW": -0.53, "RPBE": -0.09}, {"member": "Ir(111)", "rev-vdW-DF2": -2.3, "r²SCAN+rVV10": -2.62, "optB88-vdW": -2.16, "RPBE": -1.76}, {"member": "IrAl(110)", "rev-vdW-DF2": -1.46, "r²SCAN+rVV10": -1.6, "optB88-vdW": -1.36, "RPBE": -1.05}, {"member": "IrSi(011)", "rev-vdW-DF2": -1.25, "r²SCAN+rVV10": -1.37, "optB88-vdW": -1.15, "RPBE": -0.81}, {"member": "MnP-type RhSi(011)", "rev-vdW-DF2": -1.01, "r²SCAN+rVV10": -1.01, "optB88-vdW": -0.97, "RPBE": -0.57}, {"member": "Mo(110)", "rev-vdW-DF2": -2.38, "r²SCAN+rVV10": -2.6, "optB88-vdW": -2.3, "RPBE": -1.94}, {"member": "Mo₃Si(110)", "rev-vdW-DF2": -1.35, "r²SCAN+rVV10": -1.33, "optB88-vdW": -1.27, "RPBE": -0.9}, {"member": "Mo₅Si₃(110)", "note": "In DFT 1 of its 3 starts didn't stay whole, and the lowest of those became H* + P*, so this minimum may be a high and short-lived one, whose energy is no guide to how strongly the face binds it.", "rev-vdW-DF2": -1.22, "r²SCAN+rVV10": -1.29, "optB88-vdW": -1.15, "RPBE": -0.73}, {"member": "NiSi(010)", "rev-vdW-DF2": -1.41, "r²SCAN+rVV10": -1.64, "optB88-vdW": -1.34, "RPBE": -0.99}, {"member": "NiSi(111)", "rev-vdW-DF2": -1.0, "r²SCAN+rVV10": -1.18, "optB88-vdW": -0.86, "RPBE": -0.57}, {"member": "NiSi₂(111)", "rev-vdW-DF2": -0.63, "r²SCAN+rVV10": -0.63, "optB88-vdW": -0.6, "RPBE": -0.25}, {"member": "Ni₂Al₃(10-11)", "rev-vdW-DF2": -1.43, "r²SCAN+rVV10": -1.56, "optB88-vdW": -1.4, "RPBE": -1.19}, {"member": "Pt(111)", "rev-vdW-DF2": -2.33, "r²SCAN+rVV10": -2.73, "optB88-vdW": -2.2, "RPBE": -1.73}, {"member": "PtSi(011)", "rev-vdW-DF2": -0.6, "r²SCAN+rVV10": -0.67, "optB88-vdW": -0.57, "RPBE": -0.2}, {"member": "Rh(100)", "rev-vdW-DF2": -3.09, "r²SCAN+rVV10": -3.43, "optB88-vdW": -2.95, "RPBE": -2.54}, {"member": "Rh(111)", "rev-vdW-DF2": -2.19, "r²SCAN+rVV10": -2.46, "optB88-vdW": -2.08, "RPBE": -1.63}, {"member": "Rh(211)", "rev-vdW-DF2": -2.95, "r²SCAN+rVV10": -3.31, "optB88-vdW": -2.76, "RPBE": -2.32}, {"member": "RhAl(110)", "rev-vdW-DF2": -1.18, "r²SCAN+rVV10": -1.26, "optB88-vdW": -1.1, "RPBE": -0.75}, {"member": "Ru(0001)", "rev-vdW-DF2": -2.28, "r²SCAN+rVV10": -2.5, "optB88-vdW": -2.16, "RPBE": -1.74}, {"member": "RuAl(100)", "rev-vdW-DF2": -0.82, "r²SCAN+rVV10": -0.84, "optB88-vdW": -0.76, "RPBE": -0.46}, {"member": "RuAl(110)", "rev-vdW-DF2": -1.77, "r²SCAN+rVV10": -1.91, "optB88-vdW": -1.68, "RPBE": -1.3}, {"member": "hexagonal MoSi₂(10-11)", "rev-vdW-DF2": -1.05, "r²SCAN+rVV10": -1.05, "optB88-vdW": -0.92, "RPBE": -0.56}, {"member": "tetragonal MoSi₂(110)", "rev-vdW-DF2": -1.24, "r²SCAN+rVV10": -1.38, "optB88-vdW": -1.15, "RPBE": -0.78}, {"member": "tetragonal MoSi₂(112)", "rev-vdW-DF2": -0.86, "r²SCAN+rVV10": -0.93, "optB88-vdW": -0.84, "RPBE": -0.44}, {"member": "β-Mo₂N(001)", "note": "It had the program's warning on its electronic state: density in vacuum.", "rev-vdW-DF2": -2.44, "r²SCAN+rVV10": -2.53, "optB88-vdW": -2.34, "RPBE": -1.85}, {"member": "δ-Ni₂Si(100)", "rev-vdW-DF2": -1.26, "r²SCAN+rVV10": -1.37, "optB88-vdW": -1.15, "RPBE": -0.78}, {"member": "η₂-CuAl(001)", "rev-vdW-DF2": -1.08, "r²SCAN+rVV10": -1.1, "optB88-vdW": -1.1, "RPBE": -0.73}, {"member": "θ-CuAl₂(001)", "rev-vdW-DF2": -1.21, "r²SCAN+rVV10": -1.35, "optB88-vdW": -1.24, "RPBE": -0.92}, {"member": "θ-CuAl₂(101)", "rev-vdW-DF2": -0.75, "r²SCAN+rVV10": -0.86, "optB88-vdW": -0.75, "RPBE": -0.39}], "agreement": {"margin": 0.05, "all methods but RPBE": {"on_each_member's_sign": {"agree": 35, "disagree": 0}, "on_each_pair's_order": {"agree": 515, "disagree": 14, "too_close_to_tell": 66}}, "all methods": {"on_each_member's_sign": {"agree": 35, "disagree": 0}, "on_each_pair's_order": {"agree": 512, "disagree": 16, "too_close_to_tell": 67}}, "r²SCAN+rVV10 against rev-vdW-DF2": {"on_each_member's_sign": {"agree": 35, "disagree": 0}, "on_each_pair's_order": {"agree": 531, "disagree": 7, "too_close_to_tell": 57}, "mean_difference": -0.137, "mean_absolute_difference_as_percent_of_the_mean_size": 10.3, "mean_absolute_difference_in_changes_between_members_as_percent_of_their_mean_size": 18.7}, "optB88-vdW against rev-vdW-DF2": {"on_each_member's_sign": {"agree": 35, "disagree": 0}, "on_each_pair's_order": {"agree": 541, "disagree": 1, "too_close_to_tell": 53}, "mean_difference": 0.0817, "mean_absolute_difference_as_percent_of_the_mean_size": 5.9, "mean_absolute_difference_in_changes_between_members_as_percent_of_their_mean_size": 7.4}, "RPBE against rev-vdW-DF2": {"on_each_member's_sign": {"agree": 35, "disagree": 0}, "on_each_pair's_order": {"agree": 539, "disagree": 5, "too_close_to_tell": 51}, "mean_difference": 0.459, "mean_absolute_difference_as_percent_of_the_mean_size": 32.1, "mean_absolute_difference_in_changes_between_members_as_percent_of_their_mean_size": 13.9}}}]}